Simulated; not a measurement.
{"conductor": "Al3Zr (D023)", "space_group": "I4/mmm (139)", "shape": "a free-standing wire along [110]", "atoms_in_the_bare_cut's_repeat": "Al18Zr6", "nominal_diameter_nm_at_r²SCAN's_lattice": 0.96, "series": ["The wires of Al3Zr (D023) along [110]"], "about": "The ballistic conductance counts the channels that are open along the current, with the atoms at rest. It's the most that this perfect periodic structure could pass, with ideal contacts, and isn't a resistivity: a real line conducts far less once it's longer than a mean free path, and roughness can scatter its surface's states most.", "method": "Plane-wave PAW DFT in VASP, in r²SCAN, PBEsol, RPBE and PBEsol+SOC, at 450 eV, with the datasets Al and Zr_sv, about 11 Å of vacuum and no dipole correction. The structure is r²SCAN's, and in PBEsol and RPBE it's scaled evenly to that method's own bulk volume, without being relaxed again. PBEsol+SOC adds spin–orbit coupling to PBEsol's converged potential, without further self-consistency. The self-consistent run, which gives the work function, has a Gaussian smearing of 0.06 eV, and k-points that span 60 Å or more. In its fixed potential we took the bands and their slopes at 36 k-points in r²SCAN, on a mesh that is 3 times as fine near the Fermi level. Our own script then continued each level linearly across its cell of that mesh, found the chemical potential at 300 K, and averaged the number of open channels over the electrons' energies. The bulk's values are calculated likewise, along the same direction. The nominal diameter and cross-section are those of a cylinder that holds the conductor's atoms at the bulk's mean volume for an atom. The excess energy is at 0 K, over as much of the bulk crystal as its atoms make. 1 fΩ m² is 10⁻¹⁵ Ω m², and one quantum is 77.5 µS.", "structure_found_by": "Of the round cuts of about this diameter through the crystal, we took the one that breaks the fewest bonds for its girth and keeps near the formula, by a count of bonds and not by DFT. It keeps r²SCAN's bulk lattice along its axis, in the shortest repeat. PBEsol relaxed all its atoms, both as cut and from a shaken start with no symmetry. The shaken one ended no lower, to within 8 meV, so r²SCAN then relaxed the other. Longer repeats and other packings weren't searched, so it needn't be the lowest form, and a real wire might reconstruct or break up. r²SCAN's relaxation has 0.1 eV of smearing, and k-points that span 80 Å or more. With those it also tried a start with parallel moments and one with mixed signs. No moment of 0.1 μB stayed that lowers the cell by 3 meV. r²SCAN's final run at that structure had no spin and a conductance along [110] of 0.292 per fΩ m². Another start ended 4 meV lower, with a largest moment of 0.33 μB and a conductance along [110] of 0.29 per fΩ m². On k-points that span 150 Å, a new start gained 1.2 meV at best. We then relaxed it once more, from that other start, with those k-points and the final run's smearing, and with each stage taking the last one's density. It then lay 12 meV below the first of those two states. The results are all at this last structure, where the other methods start from its moments, and take a start from larger ones only if it ends over 3 meV lower. Another magnetic order may be lower still.", "tests": "Our sums gave free electrons' exact conductance within 1% in one, two and three dimensions, but they can miscount at a node or a small gap, usually upwards, unless the mesh there is very fine. Several metals' bulk conductances are within about 1% of those that a second code, our DFT code, gave by another method, and CoSi's and CuAl2's within 3%. A finer mesh moved most tested bulks' by at most about 1%. In six wires, of Cu, Ru, Mo, NiAl, CoSi and NbAs, a cutoff of 600 eV, 5 Å more vacuum or denser k-points in the self-consistent run moved r²SCAN's conductance by at most 1.3%, its excess energy by 0.2% and its work function by 0.09 eV (2%). Two other settings matter more. ", "lab_check": "The conductance hasn't been checked against measurements. The work functions missed our check, on 24 clean faces of ten elements, in films of 1.5 nm or more, against Derry, Kern and Worth's recommended values (as arXiv:1902.07811 quotes them). On average r²SCAN's were 0.28 eV (5.9%) off, PBEsol's 0.20 eV (4.2%) and RPBE's 0.41 eV (8.7%), mostly too low, where our mark was 5%. Their changes between faces were 38 to 43% off, against a mark of 35%, though about 89% had the right sign.", "doubts": ["Some of these results are doubtful; see the notes after them."], "results": {"r²SCAN": {"ballistic_conductance_along": {"[110]": {"in_quanta_of_2e2_over_h": 2.08, "per_area_of_the_cross_section_per_fOhm_m2": 0.22, "the_bulk's_per_fOhm_m2": 0.43, "over_the_bulk's": 0.513, "quanta_with_the_chemical_potential_shifted_by_eV": {"-0.2": 2.8, "-0.1": 1.81, "+0.1": 2.71, "+0.2": 2.34}, "percent_in_the_up_spin": 91, "conductivity_over_the_bulk's_if_all_states_had_one_lifetime": 0.157}}, "density_of_states_at_the_chemical_potential_per_eV_and_atom_of_the_conductor": 0.479, "the_bulk's_density_of_states": 0.238, "work_function_eV": 4.05, "excess_energy_eV_per_atom": 0.781, "excess_energy_per_nominal_surface_J_m2": 1.75, "moments_in_the_atoms'_spheres_muB": {"least": -0.03, "most": 0.41, "sum": 0.89}}, "PBEsol": {"lengths_scaled_by": 0.9977, "ballistic_conductance_along": {"[110]": {"in_quanta_of_2e2_over_h": 3.54, "per_area_of_the_cross_section_per_fOhm_m2": 0.377, "the_bulk's_per_fOhm_m2": 0.435, "over_the_bulk's": 0.868, "quanta_with_the_chemical_potential_shifted_by_eV": {"-0.2": 2.84, "-0.1": 1.84, "+0.1": 4.71, "+0.2": 3.98}, "conductivity_over_the_bulk's_if_all_states_had_one_lifetime": 0.266}}, "density_of_states_at_the_chemical_potential_per_eV_and_atom_of_the_conductor": 0.907, "the_bulk's_density_of_states": 0.256, "work_function_eV": 4.06, "excess_energy_eV_per_atom": 0.808, "excess_energy_per_nominal_surface_J_m2": 1.82, "moments_in_the_atoms'_spheres_muB": "none"}, "RPBE": {"lengths_scaled_by": 1.0113, "ballistic_conductance_along": {"[110]": {"in_quanta_of_2e2_over_h": 3.29, "per_area_of_the_cross_section_per_fOhm_m2": 0.341, "the_bulk's_per_fOhm_m2": 0.422, "over_the_bulk's": 0.807, "quanta_with_the_chemical_potential_shifted_by_eV": {"-0.2": 3.16, "-0.1": 1.58, "+0.1": 4.78, "+0.2": 3.53}, "conductivity_over_the_bulk's_if_all_states_had_one_lifetime": 0.232}}, "density_of_states_at_the_chemical_potential_per_eV_and_atom_of_the_conductor": 0.888, "the_bulk's_density_of_states": 0.261, "work_function_eV": 3.92, "excess_energy_eV_per_atom": 0.684, "excess_energy_per_nominal_surface_J_m2": 1.5, "moments_in_the_atoms'_spheres_muB": "none"}, "PBEsol+SOC": {"lengths_scaled_by": 0.9977, "ballistic_conductance_along": {"[110]": {"in_quanta_of_2e2_over_h": 3.38, "per_area_of_the_cross_section_per_fOhm_m2": 0.36, "the_bulk's_per_fOhm_m2": 0.434, "over_the_bulk's": 0.83, "quanta_with_the_chemical_potential_shifted_by_eV": {"-0.2": 2.85, "-0.1": 1.78, "+0.1": 4.52, "+0.2": 3.92}, "conductivity_over_the_bulk's_if_all_states_had_one_lifetime": 0.246}}, "density_of_states_at_the_chemical_potential_per_eV_and_atom_of_the_conductor": 0.905, "the_bulk's_density_of_states": 0.256}}, "agreement_on_the_conductance_per_area": {"[110]": {"range_across_methods_as_percent_of_their_mean": 48, "it_is": "below the bulk's in every method"}}, "inside_the_wire": {"about": "In r²SCAN. The shares of the conductance along [110] weigh each state by its projections on the atoms' spheres, which favour d orbitals.", "a_bond_joins_atoms_of_the_ideal_cut_within_A": 3.4, "percent_of_the_bulk's_bonds_lost": 28, "mean_change_in_a_bond's_length_percent": -1.1, "widest_distance_across_between_nuclei_A": 8.4, "percent_of_atoms_that_lost_a_bond": 75, "percent_of_the_conductance_on_those": 87}, "structure_in_r²SCAN": {"repeat_A": [[5.654, 0.0, 0.0]], "currents'_directions": {"[110]": [1.0, 0.0, 0.0]}, "atoms_A": [["Zr", 0.0, 4.899, 9.785], ["Al", 2.827, 4.9, 9.905], ["Al", 1.375, 3.454, 7.777], ["Al", 1.375, 6.345, 7.783], ["Al", 4.28, 3.454, 7.777], ["Al", 4.279, 6.345, 7.783], ["Zr", 0.0, 4.903, 5.795], ["Al", 2.827, 4.9, 5.743], ["Zr", 2.827, 7.66, 9.771], ["Zr", 2.827, 2.139, 9.767], ["Al", 0.0, 7.97, 9.932], ["Al", 0.0, 1.83, 9.924], ["Al", 4.233, 6.393, 11.885], ["Al", 1.426, 3.411, 11.876], ["Al", 1.421, 6.393, 11.885], ["Al", 4.228, 3.411, 11.876], ["Zr", 2.827, 7.635, 5.778], ["Zr", 2.827, 2.163, 5.784], ["Al", 0.0, 7.951, 5.823], ["Al", 0.0, 1.846, 5.816], ["Al", 1.398, 9.103, 7.804], ["Al", 4.248, 0.696, 7.809], ["Al", 4.256, 9.103, 7.804], ["Al", 1.406, 0.696, 7.809]], "their_moments_muB": [-0.01, 0.0, 0.0, 0.0, 0.0, 0.0, 0.25, 0.0, -0.03, 0.05, 0.02, 0.01, 0.0, 0.02, 0.0, 0.02, 0.11, 0.41, 0.01, 0.01, 0.0, 0.01, 0.0, 0.01]}, "notes_on_the_results": {"doubts": ["In RPBE the structure from r²SCAN's first relaxation is over 10 meV lower than this one, and has a conductance that differs by over a tenth. So any agreement between the methods rests on this structure.", "It has moments in r²SCAN, unlike the bulk in these runs. r²SCAN tends to overestimate a metal's moments, so they may be too large or spurious.", "The methods differ by over half on the largest moment, which is part of their spread.", "In r²SCAN two starts ended in different states of the spins, and this is the lowest that we found.", "In RPBE the conductance changes by over half within 0.1 eV of the chemical potential, so a small error in the levels would move it much."]}, "run_times": ["r²SCAN relaxation of a bulk crystal, in VASP, 2 runs (8 atoms): 1,002 to 1,015 s each on 16 vCPUs (Intel Xeon).", "r²SCAN bands of a bulk crystal, in VASP (8 atoms): 2,958 s on 32 vCPUs (AMD EPYC).", "PBEsol relaxation of a bulk crystal, in VASP, 2 runs (8 atoms): 116 to 493 s each on 16 vCPUs (AMD EPYC).", "PBEsol bands of a bulk crystal, in VASP (8 atoms): 1,042 s on 32 vCPUs (Intel Xeon).", "RPBE relaxation of a bulk crystal, in VASP, 2 runs (8 atoms): 124 to 1,514 s each on 16 vCPUs (AMD EPYC, Intel Xeon).", "RPBE bands of a bulk crystal, in VASP (8 atoms): 1,830 s on 32 vCPUs (AMD EPYC).", "PBEsol bands with spin–orbit coupling of a bulk crystal, in VASP (8 atoms): 4,928 s on 32 vCPUs (Intel Xeon).", "PBEsol relaxation of a wire, in VASP, 2 runs (24 atoms): 172 to 258 s each on 32 vCPUs (AMD EPYC, Intel Xeon).", "r²SCAN relaxation of a wire, in VASP (24 atoms): 766 s on 32 vCPUs (Intel Xeon).", "r²SCAN single point of a wire, in VASP, 7 runs (24 atoms): 378 to 979 s each on 32 vCPUs (AMD EPYC).", "r²SCAN bands of a wire, in VASP, 2 runs (24 atoms): 1,151 to 2,443 s each on 32 vCPUs (AMD EPYC).", "r²SCAN single point of a bulk crystal, in VASP (8 atoms): 1,781 s on 16 vCPUs (AMD EPYC).", "PBEsol bands of a wire, in VASP, 2 runs (24 atoms): 527 to 934 s each on 32 vCPUs (AMD EPYC).", "PBEsol single point of a bulk crystal, in VASP (8 atoms): 991 s on 16 vCPUs (AMD EPYC).", "RPBE bands of a wire, in VASP, 2 runs (24 atoms): 730 to 1,661 s each on 32 vCPUs (AMD EPYC).", "RPBE single point of a bulk crystal, in VASP (8 atoms): 856 s on 16 vCPUs (AMD EPYC).", "PBEsol bands with spin–orbit coupling of a wire, in VASP, 2 runs (24 atoms): 1,575 to 1,967 s each on 32 vCPUs (AMD EPYC, Intel Xeon).", "r²SCAN relaxation and then bands of a wire, in VASP (24 atoms): 6,933 s on 32 vCPUs (AMD EPYC).", "PBEsol single point of a wire, in VASP (24 atoms): 196 s on 32 vCPUs (AMD EPYC).", "RPBE single point of a wire, in VASP (24 atoms): 196 s on 32 vCPUs (AMD EPYC)."]}